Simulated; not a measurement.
{"formula": "MnGaSe3", "space_group": "C2/m", "property": "orbital make-up of the electronic states", "method": {"name": "r²SCAN+rVV10, with Löwdin's projections of the states", "program": "our DFT code", "known_error": "In our tests on 61 crystals, our DFT code and VASP agreed within 0.05 eV on a centre and 1 point on a share nine times in ten, but another choice of orbitals often changes a share by 10 to 60% of itself, and typically moves a centre by 0.1 eV, or by 0.3 for an early metal's d and 0.7 for a metal's p."}, "notes": ["Our DFT code projects the states on free atoms' orbitals, made orthogonal by Löwdin's method, and our own script averages over energy, so counts and shares are approximate.", "A shell's centre is the mean energy of the middle 80% of its filled states, over all its element's atoms, and its marks are the means around their 10% and 90% points. Its count includes its share of the bonds, so a formally empty shell has one too.", "Energies are from the valence-band top, and states are counted down to −12 eV, or −17 for Ga 4s, Ga 4p and Se 4p. A shell may have gaps between its marks, so its centre is a mean and needn't be a level. Weight in a distant band can pull a mark far out, and the centre too.", "The shares of the highest filled and the lowest empty state are means over any states that are degenerate with them. Those within 0.3 eV can differ, since a flatter band nearby can outweigh that state.", "The rest of the states lies in shells that aren't named, such as most elements' outer s, or in no orbital, as between the atoms. Most metals' empty p shells aren't projected on, so their neighbours' counts and shares take in part of that weight.", "These states are calculated without spin–orbit coupling, which would split Se 4p.", "The remaining notes are on the crystal's structure and ground state.", "r²SCAN+rVV10 can choose the wrong magnetic order, or give one to a crystal that really has none."], "caution": "The crystal's structure or ground state is in some doubt; see the notes after the results.", "values": {"filled_shells": {"Mn 3d": {"electrons_per_atom": 5.3, "centre_eV": -3.55, "lower_mark_eV": -4.7, "upper_mark_eV": -1.8}, "Ga 4s": {"electrons_per_atom": 1.0, "centre_eV": -7.48, "lower_mark_eV": -13.6, "upper_mark_eV": -4.0}, "Ga 4p": {"electrons_per_atom": 1.8, "centre_eV": null, "lower_mark_eV": null, "upper_mark_eV": -1.6}, "Se 4p": {"electrons_per_atom": 4.6, "centre_eV": -2.82, "lower_mark_eV": -5.5, "upper_mark_eV": -0.9}}, "shares_within_0.3_eV_of_the_valence_band_top_percent": {"Se 4p": 90, "Mn 3d": 4, "Ga 4p": 2, "the rest": 3}, "shares_within_0.3_eV_of_the_conduction_band_bottom_percent": {"Se 4p": 64, "Mn 3d": 27, "Ga 4p": 4, "Ga 4s": 1, "the rest": 5}, "shares_of_the_highest_filled_state_percent": {"Se 4p": 92, "Mn 3d": 4, "Ga 4p": 2, "the rest": 2}, "shares_of_the_lowest_empty_state_percent": {"Se 4p": 55, "Mn 3d": 30, "Ga 4p": 7, "Ga 4s": 2, "the rest": 6}}, "structure": {"cell": {"a": 13.051, "b": 3.671, "c": 10.048, "beta": 95.28}, "sites": [["Mn", "4i", 0.1491, 0, 0.4129], ["Ga", "4i", 0.4334, 0, 0.1969], ["Se", "4i", 0.1391, 0, 0.9196], ["Se", "4i", 0.3533, 0, 0.4199], ["Se", "4i", 0.382, 0, 0.7547]], "relaxed_in": "r²SCAN+rVV10", "starting_structure": "a calculated one from the Alexandria database"}, "ground_state": {"method": "r²SCAN+rVV10", "program": "our DFT code", "energy_above_hull_meV_per_atom": 90, "magnetic_order": "antiferromagnetic"}, "notes_on_the_results": {"notes": ["Part of Ga 4p lies far down, among the s bands, which pull its lower mark down to −13.2 eV, and can pull its centre too, which comes out at −5.88 eV, so neither is given as a value.", "The remaining notes are on the crystal's structure and ground state.", "Another structure of this formula, one built by analogy with a form of GaCrSe₃, in space group Pnma, lies 56 meV per atom below the crystal.", "Calculated moments can open a gap as narrow as this crystal's in one that is really a metal, as r²SCAN's do in TaSe₂, though a real gap may also be wider."]}, "run_times": {"this_property": ["Our DFT code, r²SCAN+rVV10 single point with density of states (20 atoms, 192 k-points, 768-point k-mesh for the density of states, spin-polarised): 8.3 min on 16 vCPUs (Intel Xeon)."]}}